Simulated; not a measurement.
{"formula": "EuCl3", "space_group": "P2_1/m", "property": "refractive index and optical absorption", "method": {"name": "r²SCAN+rVV10 by independent particles, moved to HSE06's gap, without excitons, local fields, phonons or spin–orbit coupling", "program": "dft"}, "notes": ["Coordinates of k are in the reciprocal axes of the conventional cell.", "The remaining notes are on the crystal's structure and ground state.", "r²SCAN puts Eu's filled 4f levels too high, which narrows the gap of a compound of divalent Eu or closes it, and its volume can be 5% too small. It also binds trivalent Eu too weakly, by about 0.6 eV for each Eu atom beyond its usual error, in our test against measurement.", "Beside the open 4f shell of trivalent Ce, Eu or Yb, the gap in r²SCAN+rVV10 usually opens at the 4f levels, and was 4 to 8 times too narrow in our tests on five oxides.", "r²SCAN+rVV10 can choose the wrong magnetic order, or give one to a crystal that really has none."], "caution": "Some of these results are doubtful; see the notes after them.", "values": {"refractive_index_at_589_nm": null, "onset_of_direct_absorption_at_1_per_μm_eV": null}, "structure": {"cell": {"a": 7.279, "b": 4.193, "c": 7.412, "beta": 119.69}, "sites": [["Eu", "2e", 0.1658, 0.25, 0.3297], ["Cl", "2e", 0.1155, 0.25, 0.9136], ["Cl", "2e", 0.579, 0.25, 0.6988], ["Cl", "2e", 0.8055, 0.25, 0.3939]], "relaxed_in": "r²SCAN+rVV10", "starting_structure": "a calculated one from the Materials Project"}, "ground_state": {"method": "r²SCAN+rVV10", "program": "dft", "energy_above_hull_meV_per_atom": 31, "magnetic_order": "ferromagnetic"}, "notes_on_the_results": {"notes": ["The unshifted direct gap is under 0.15 eV. The dipoles grow as one over that gap, and a shift doesn't shrink them, so the absorption near the edge can be far too high. So none of the figures in these notes is given as a value.", "Optical spectrum by independent particles, in the DFT code with r²SCAN+rVV10, without excitons, local fields, phonons or spin–orbit coupling. Every transition is moved up by 1.39 eV, which makes the least direct gap 1.52 eV, as in HSE06. The band gap in HSE06 is 1.49 eV, and without phonons nothing is absorbed between the two.", "The transition across r²SCAN+rVV10's least direct gap, at a point near k = (0.47, 0, 0.07), is weak: its Kane energy 2|p|²/m is 0.02 eV, as a mean over polarisations. No transition at that point up to 3.0 eV higher has a mean Kane energy of 1 eV. But absorption is strong just above that gap, from transitions at other k-points, so this one doesn't describe the edge, which is given no Kane energy.", "Averaged over polarisations, absorption reaches 1 per μm (10⁴ cm⁻¹) at 1.52 eV, which is 0.03 eV above the band gap of 1.49 eV, and 10 per μm at 1.55 eV. At 589 nm (2.10 eV) it is 43 per μm.", "Up to 9 eV, the mean ε₂ has a peak of 20 at 1.7 eV.", "With the ions held, the mean permittivity is 7.06 in the static limit, for a long-wave index of 2.66 and a birefringence of 0.194. At 589 nm the mean refractive index is 0.87 (0.73 at 25° from a, 0.97 along b and 0.95 at 54° from c), with a birefringence of 0.242. That photon's energy lies above the direct gap, so the index there is the real part of a complex one, and can change fast with the wavelength. The mean index doesn't rise from 656 nm to 486, where it is 2.45 and 1.11, so it has no Abbe number.", "Sunlight (AM1.5G) offers 29.5 mA/cm² above the band gap of 1.49 eV, of which a film 500 nm thick on a mirror, with no reflection at its front, absorbs 28.2. With only the radiative loss of a perfect absorber with that gap, the film's efficiency would be 30.9%.", "The shift exceeds the gap that it corrects, so the strength of the absorption near the edge is uncertain. In a magnet one shift for all transitions is crude, and those within an ion's own shell, which colour many such crystals, are missing. r²SCAN+rVV10 misplaces the f levels of Eu, so the transitions from or to them are unreliable.", "The remaining notes are on the crystal's structure and ground state.", "Its Eu has a moment of about 6 μB, which marks it as trivalent, or nearly so. The real trivalent ion has no moment in its ground state, since its orbital moment, which is left out here, cancels its spin. r²SCAN+rVV10 also puts its one empty majority-spin 4f level at or just above the Fermi level, which closes any real gap or makes it far too narrow."], "on_the_method": {"known_error": "Our tests don't cover a spectrum that fails its checks."}}, "run_times": {"this_property": ["HSE06 single point with band energies (8 atoms, 45 k-points, bands at 13 k-points, spin-polarised): 39 s on 16 vCPUs (AMD EPYC).", "r²SCAN+rVV10 single point with independent-particle optics, 2 runs (8 atoms, 480 k-points, spin-polarised): 68 s (1 k-point for the optics, 35 empty bands) and 8.7 min (61 empty bands) on 16 vCPUs (AMD EPYC).", "Together these used 2.8 vCPU-hours."]}}